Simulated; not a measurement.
{"formula": "K2UI4Br2", "space_group": "C2/m", "property": "altermagnetism and spin splitting", "method": {"name": "r²SCAN+U (U = 1 eV on uranium)", "program": "dft", "known_error": "Its classing of a given order agreed with a second analysis for all 137 antiferromagnets in our tests, so it is as sure as the calculated order and structure."}, "notes": ["These values belong to the calculated collinear order, which may well not be the real one, and another order would have others.", "In the calculated order, spins are opposed in half of the U–U pairs at 8.01 Å and in half at 8.20 Å. The real crystal's pattern can be another.", "The values leave out spin–orbit coupling.", "The remaining notes are on the crystal's structure and ground state.", "The moments on uranium are the spins alone, without the orbital moment, which opposes the spin and is usually as large or larger. The real moments on uranium, and their order, may be quite different, or they may vanish.", "In our tests on UO₂, CeO₂ and CeF₃, the gap in r²SCAN+U was about 1 to 3 eV too narrow (against the measured gaps in Chen and Kaltsoyannis, J. Phys. Chem. C 126, 11426, 2022; Lukens et al., Chemical Science, 2023; and Itoh et al., Journal of Luminescence, 2009).", "With spin–orbit coupling a gap in r²SCAN+U is usually too narrow, so it needn't be nearer the real one than the gap without.", "r²SCAN+U can choose the wrong magnetic order, or give one to a crystal that really has none."], "caution": "The crystal's structure or ground state is in some doubt; see the notes after the results.", "structure": {"cell": {"a": 13.666, "b": 8.374, "c": 8.329, "beta": 125.7}, "sites": [["K", "4i", 0.2403, 0, 0.7403], ["U", "2a", 0, 0, 0], ["I", "8j", 0.0497, 0.2525, 0.3003], ["Br", "4i", 0.24, 0, 0.1402]], "relaxed_in": "r²SCAN+U (U = 1 eV on uranium)", "starting_structure": "a calculated one, made by putting other elements into a structure from the Materials Project or the Crystallography Open Database and relaxing it with the learned potential PET-OMat"}, "values": {"is_altermagnet": false, "largest_spin_moment_within_a_sphere_μB": 1.99}, "ground_state": {"method": "r²SCAN+U", "program": "dft", "energy_above_hull_meV_per_atom": 22, "magnetic_order": "antiferromagnetic", "kind_of_order_is_decided_in_this_method": false}, "notes_on_the_results": {"notes": ["It isn't an altermagnet, since a translation takes one spin's atoms to the other's, which makes the two spins' bands the same at every k-point. None of the orders that were searched is one.", "The remaining notes are on the crystal's structure and ground state.", "Started from a learned potential's guess instead, DFT relaxes the crystal into another form, with space group P-1 and 42.92 Å³ per atom, which is 14 meV per atom lower, and which the energy above the hull doesn't count.", "The magnetic order is undecided, since the lowest states are too close to rank with confidence. The spins lie 8.0 Å or more apart and hardly couple, so they would be paramagnetic at all but the lowest temperatures.", "The gap depends on the order: in r²SCAN+U and on the same k-points, another state, with a net moment of 2.0 μB per formula unit, has a gap that is 0.14 eV narrower."]}}